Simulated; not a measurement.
{"formula": "K2LiAlCl6", "space_group": "Fm-3m", "property": "electric field gradients and quadrupole couplings", "method": {"name": "r²SCAN", "program": "dft", "known_error": "In our tests on 74 crystals, 83 quadrupole couplings of various elements lay typically 10% from the measured ones, and within 25% four times in five, though small ones can be far off."}, "notes": ["The gradients are for atoms at rest. Vzz is the tensor's principal value of largest size. A coupling is the size of eQVzz/h, for the isotope's tabulated quadrupole moment Q (Stone, IAEA, INDC(NDS)-0833, 2021).", "The remaining notes are on the crystal's structure and ground state.", "The gap of a halide in r²SCAN is typically 25 to 35% too narrow, by our tests."], "structure": {"cell": {"a": 9.75}, "sites": [["K", "8c", 0.25, 0.25, 0.25], ["Li", "4a", 0, 0, 0], ["Al", "4b", 0.5, 0.5, 0.5], ["Cl", "24e", 0.2613, 0, 0]], "relaxed_in": "r²SCAN", "starting_structure": "a calculated one from the Alexandria database"}, "values": {"sites": {"K": {"Vzz_1e21_V_per_m2": 0.0}, "Li": {"Vzz_1e21_V_per_m2": 0.0}, "Al": {"Vzz_1e21_V_per_m2": 0.0}, "Cl": {"Vzz_1e21_V_per_m2": 11.4, "asymmetry": 0.0, "Vzz_axis": "along ⟨100⟩ (along its bonds to Al and Li)", "isotope": "35Cl", "quadrupole_coupling_size_MHz": 22.5, "highest_NQR_line_MHz": 11.2}}}, "ground_state": {"method": "r²SCAN", "program": "dft", "energy_above_hull_meV_per_atom": 36, "magnetic_order": "none"}, "notes_on_the_results": {"notes": ["Among the atoms of Cl, Vzz lies along 3 different directions.", "By Löwdin's projections, Cl's p orbital along the axis of Vzz holds 1.74 electrons, and the two across it 1.94 each on average. These counts move charge from anions to cations, so they compare only between sites with like neighbours, and to about 0.03 electron. In our tests such counts followed large changes of a gradient, but not always those of about 10%."]}, "run_times": {"this_property": ["r²SCAN single point with electric field gradients (10 atoms, 6×6×6 k-mesh): 8 s on 4 vCPUs (Intel Xeon).", "r²SCAN single point (10 atoms, 6×6×6 k-mesh): 6 s on 4 vCPUs (Intel Xeon).", "Together these used 56 vCPU-seconds."]}}